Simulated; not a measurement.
{"formula": "Sr2Pd6AuSb", "space_group": "C2/m", "property": "band gap", "method": {"name": "HSE06, without phonons or spin–orbit coupling, but for the values that name the coupling", "program": "dft", "known_error": "In our tests HSE06 closed several narrow gaps, of up to 0.3 eV, and an optical one of 0.75 eV. A zero can also be false where the real crystal has a lower symmetry."}, "values": {"band_gap_eV": 0.0, "band_gap_with_spin_orbit_eV": 0.0}, "structure": {"cell": {"a": 12.414, "b": 5.47, "c": 8.866, "beta": 133.33}, "sites": [["Sr", "4i", 0.4702, 0, 0.2027], ["Pd", "4i", 0.1656, 0, 0.4138], ["Pd", "8j", 0.2394, 0.2563, 0.7423], ["Au", "2a", 0, 0, 0], ["Sb", "2c", 0, 0, 0.5]], "relaxed_in": "r²SCAN", "starting_structure": "a calculated one from the Alexandria database"}, "ground_state": {"method": "r²SCAN", "program": "dft", "energy_above_hull_meV_per_atom": 87, "band_gap_eV": 0.0, "band_gap_with_spin_orbit_eV": 0.0, "magnetic_order": "none"}, "notes_on_the_results": {"notes": ["When HSE06 is made self-consistent with spin–orbit coupling, there is still no gap."]}, "run_times": {"this_property": ["HSE06 single point with band energies (10 atoms, 75 k-points, bands at 9 k-points): 47 s on 16 vCPUs (Intel Xeon).", "r²SCAN+SOC single point with band energies (10 atoms, 144 k-points, with a search for the band edges over many further k-points): 69 s on 16 vCPUs (Intel Xeon).", "HSE06+SOC single point with band energies (10 atoms, 75 k-points, bands at 3 k-points): 6.0 min on 32 vCPUs (Intel Xeon).", "Together these used 3.7 vCPU-hours."]}}